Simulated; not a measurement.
{"formula": "Bi3NbO7", "space_group": "P-1", "property": "surface energy and band edges", "of": {"face": "(0 1 0)", "termination": "Bi, with Bi at 0.18 Å and O at 1.01 Å beneath it as cut"}, "method": {"name": "r²SCAN on a slab, with HSE06 for the band edges that are marked so", "program": "dft", "known_error": "In our tests on ten faces, ionisation energies were on average 0.4 eV off in HSE06 and 0.8 in r²SCAN, and up to 1.1 and 1.7 too low (MgO), and seven faces' affinities 0.3 and 0.4 eV off on average, and up to 0.9 and 1.2; the surface energy is untested."}, "notes": ["The band edges are the crystal's own, and leave out the face's states in the gap.", "The cut isn't flat, but goes round some atoms.", "The cut breaks 23.6 Bi–O (2.14 to 2.68 Å) bonds per nm², besides 7.9 Bi–O (2.96 to 3.01 Å) contacts, for the two new faces together.", "The slab is bare and stoichiometric. A learned potential (PET-OMat) chose its cut and starting positions, from which r²SCAN relaxed it, with its middle held. A reconstruction may have been missed.", "The remaining notes are on the crystal's structure and ground state.", "With spin–orbit coupling a gap in r²SCAN is usually too narrow, so it needn't be nearer the real one than the gap without."], "structure": {"cell": {"a": 6.657, "b": 6.966, "c": 7.64, "alpha": 73.15, "beta": 88.9, "gamma": 75.6}, "sites": [["Bi", "2i", 0.2599, 0.4884, 0.3805], ["Bi", "2i", 0.2657, 0.5389, 0.8719], ["Bi", "2i", 0.4841, 0.0148, 0.7569], ["Nb", "1a", 0, 0, 0], ["Nb", "1b", 0, 0, 0.5], ["O", "2i", 0.0924, 0.9295, 0.7684], ["O", "2i", 0.1036, 0.6978, 0.1264], ["O", "2i", 0.0972, 0.697, 0.5278], ["O", "2i", 0.2752, 0.0392, 0.4337], ["O", "2i", 0.2753, 0.0501, 0.0331], ["O", "2i", 0.4736, 0.3819, 0.689], ["O", "2i", 0.4725, 0.3343, 0.1292]], "relaxed_in": "r²SCAN", "starting_structure": "a guess, made by putting other elements into another crystal's structure, and relaxing or resizing it with learned potentials", "slab": {"atoms": 66, "thickness_A": 19.3, "surface_cell": {"a": 6.66, "b": 7.64, "gamma": 91.1}}}, "values": {"surface_energy_J_per_m2": 0.6, "ionisation_energy_eV": 4.25, "electron_affinity_eV": 1.48, "ionisation_energy_hse06_eV": 4.68, "electron_affinity_hse06_eV": 1.16, "gap_at_face_eV": 2.64, "empty_surface_states_below_conduction_bottom_eV": 0.13, "tensile_surface_stress_averaged_over_directions_N_per_m": 0.2, "outer_atoms_move_out_from_slab_middle_A": {"Bi": -0.78}}, "ground_state": {"method": "r²SCAN", "program": "dft", "energy_above_hull_meV_per_atom": 0, "magnetic_order": "none"}, "notes_on_the_results": {"notes": ["Relaxing forms new Bi–O bonds of 2.14 Å in place of severed ones.", "The values leave out spin–orbit coupling, which takes the crystal's gap from 2.77 to 2.51 eV, and can move both band edges.", "The remaining notes are on the crystal's structure and ground state.", "Without spin–orbit coupling, a wide gap in r²SCAN of an oxide of Bi is typically within about 10% of the measured edge of absorption."]}, "run_times": {"this_property": ["The learned potential PET-OMat, first guess at the structure, which DFT may not use (22 atoms): 11 s on 4 vCPUs (AMD EPYC).", "The learned potential PET-OMat, screening and relaxations of candidate slabs, 4 runs: from 3.0 min (at most 128 atoms, 1 face) to 7.5 min (at most 128 atoms, 15 faces) on 16 vCPUs, summing to 19 min.", "r²SCAN relaxation in a fixed cell, 6 runs (cell with vacuum): from 39 s (44 atoms, 9 k-points, 11 steps) to 3.0 min (132 atoms, 6 k-points, 10 steps) on 16 vCPUs, summing to 7.8 min.", "r²SCAN single point, 14 runs: from 5 s (22 atoms, 45 k-points) to 7.5 min (132 atoms, 36 k-points, cell with vacuum) on 16 vCPUs (AMD EPYC), summing to 18 min.", "r²SCAN single point (44 atoms, 4 k-points, cell with vacuum): 39 s on 4 vCPUs (AMD EPYC).", "r²SCAN single point with band energies, 3 runs (cell with vacuum): from 45 s (66 atoms, 12 k-points, bands at 20 k-points) to 4.3 min (132 atoms, 8 k-points, bands at 17 k-points) on 16 vCPUs (AMD EPYC), summing to 6.2 min.", "r²SCAN single point with band energies, 2 runs (22 atoms, bands at 1 k-point): 7 s (24 k-points) and 8 s (36 k-points) on 4 vCPUs (AMD EPYC).", "HSE06 single point with band energies (22 atoms, 36 k-points, bands at 3 k-points): 42 s on 16 vCPUs (AMD EPYC).", "HSE06 single point, 3 runs (cell with vacuum): from 47 s (44 atoms, 4 k-points) to 80 s (66 atoms, 4 k-points) on 16 vCPUs (AMD EPYC), summing to 3.2 min.", "Together these used 15 vCPU-hours.", "These runs were for 3 cuts of its faces together."]}}